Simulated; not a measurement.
{"formula": "Mg2Pt3O8", "space_group": "C2/m", "property": "Seebeck coefficient against doping and temperature", "of": {"carriers": "electrons"}, "method": {"name": "Boltzmann equation at a constant relaxation time, on r²SCAN's bands with spin–orbit coupling", "program": "The DFT code and BoltzTraP2 26.3.1", "known_error": "In our only tests with gaps over 1 eV in r²SCAN, on three oxides and TiCoSb, whose gaps reach 2.2 eV, it fell short of all 14 measured coefficients, typically by a third."}, "notes": ["BoltzTraP2 interpolated the bands from 280 k-points that symmetry leaves distinct, and misses further points near the edges by about 2 meV.", "Each mass is that of one parabolic band with as many electrons and the same conductivity or Seebeck coefficient.", "The values without an axis are for grains of all orientations side by side. In so low a symmetry the axes are the conductivity's principal ones, which are found anew at each doping and temperature.", "While one sign of carrier conducts, the coefficient depends on how the relaxation time changes with energy, and not on its length. The second set of values has scattering in proportion to the density of states, which in doped crystals missed measurements by more, nearly always falling short, and sometimes had the wrong sign.", "The highest power factor is sought among the dopings of 10¹⁷ to 10²¹ per cm³ that give the coefficient the carriers' own sign, and leave the Fermi level within 0.5 eV of the gap.", "Doping only moves the Fermi level in the static crystal's bands, which is crude at 10²¹ per cm³. Phonon drag and polarons are left out, and whether the crystal can be so doped or so heated isn't calculated.", "The remaining notes are on the crystal's structure and ground state.", "In our tests on compounds of Rh, Ir, Pd, Pt or Au with oxygen or a halogen, the gap in r²SCAN was typically 30 to 50% narrower than HSE06's, which may itself be too wide."], "caution": "Some of these results are doubtful; see the notes after them.", "structure": {"cell": {"a": 9.634, "b": 6.03, "c": 5.297, "beta": 100.75}, "sites": [["Mg", "4i", 0.2976, 0, 0.9202], ["Pt", "2a", 0, 0, 0], ["Pt", "4h", 0, 0.2516, 0.5], ["O", "4i", 0.1046, 0, 0.3645], ["O", "4i", 0.3961, 0, 0.6274], ["O", "8j", 0.1224, 0.2276, 0.8574]], "relaxed_in": "r²SCAN", "starting_structure": "a calculated one from the Alexandria database"}, "values": {"net_doping_per_cm3": [1e+18, 1e+19, 1e+20, 1e+21], "seebeck_coefficient_microvolt_per_K": {"300 K": [-683, -485, -290, -115], "600 K": [-754, -556, -358, -162], "900 K": [-784, -586, -388, -189]}, "seebeck_coefficient_with_scattering_by_density_of_states_microvolt_per_K": {"300 K": [-619, -421, -231, -86], "600 K": [-714, -515, -319, -132], "900 K": [-754, -555, -357, -162]}, "seebeck_coefficient_by_axis_microvolt_per_K": {"best conducting": {"300 K": [-695, -497, -302, -121], "600 K": [-759, -560, -362, -164], "900 K": [-784, -586, -388, -187]}, "second": {"300 K": [-671, -473, -278, -105], "600 K": [-749, -550, -353, -161], "900 K": [-785, -587, -389, -192]}, "third": {"300 K": [-672, -474, -280, -109], "600 K": [-750, -552, -354, -161], "900 K": [-784, -585, -387, -190]}}, "conductivity_over_relaxation_time_1e18_per_ohm_m_s": {"300 K": [0.021, 0.21, 2.1, 18], "600 K": [0.017, 0.17, 1.7, 15], "900 K": [0.013, 0.13, 1.3, 12]}, "conductivity_over_relaxation_time_by_axis_1e18_per_ohm_m_s": {"best conducting": {"300 K": [0.031, 0.31, 3.1, 30], "600 K": [0.027, 0.27, 2.6, 25], "900 K": [0.021, 0.21, 2.1, 19]}, "second": {"300 K": [0.017, 0.17, 1.6, 13], "600 K": [0.012, 0.12, 1.2, 11], "900 K": [0.0097, 0.096, 0.96, 8.7]}, "third": {"300 K": [0.015, 0.15, 1.5, 12], "600 K": [0.012, 0.12, 1.1, 10], "900 K": [0.009, 0.09, 0.89, 8.1]}}, "undoped_seebeck_coefficient_microvolt_per_K": {"900 K": -358}, "undoped_seebeck_coefficient_with_scattering_by_density_of_states_microvolt_per_K": {"900 K": -260}, "undoped_seebeck_coefficient_by_axis_microvolt_per_K": {"best conducting": {"900 K": -563}, "second": {"900 K": -194}, "third": {"900 K": -168}}, "undoped_conductivity_over_relaxation_time_1e18_per_ohm_m_s": {"900 K": 0.00024}, "undoped_conductivity_over_relaxation_time_by_axis_1e18_per_ohm_m_s": {"best conducting": {"900 K": 0.00034}, "second": {"900 K": 0.0002}, "third": {"900 K": 0.00019}}, "undoped_carriers_of_each_sign_per_cm3": {"900 K": 1.2e+16}, "fermi_level_above_the_conduction_band_bottom_eV": {"300 K": [-0.14, -0.08, -0.02, 0.07], "600 K": [-0.34, -0.22, -0.1, 0.04], "900 K": [-0.56, -0.38, -0.2, -0.01]}, "conductivity_mass_in_electron_masses": {"300 K": [1.3, 1.3, 1.4, 1.5], "600 K": [1.7, 1.7, 1.7, 1.9], "900 K": [2.1, 2.1, 2.1, 2.3]}, "seebeck_mass_in_electron_masses": {"300 K": [4.3, 4.3, 4.4, 4.3], "600 K": [3.8, 3.8, 3.7, 3.4], "900 K": [3.2, 3.2, 3.2, 2.9]}, "highest_power_factor_over_relaxation_time_1e10_W_per_m_K2_s": {"300 K": 26, "600 K": 41, "900 K": 43}, "doping_at_that_power_factor_per_cm3": {"300 K": 6e+20, "600 K": 8e+20, "900 K": 1e+21}, "seebeck_coefficient_at_that_power_factor_microvolt_per_K": {"300 K": -156, "600 K": -185, "900 K": -192}, "gap_of_these_bands_eV": 1.79}, "ground_state": {"method": "r²SCAN", "program": "dft", "energy_above_hull_meV_per_atom": 35, "magnetic_order": "none"}, "notes_on_the_results": {"notes": ["The bands have a gap of 1.79 eV, against a gap of 1.75 eV without spin–orbit coupling.", "Within 0.3 eV of their bottom, the conduction bands have minima at a point near k = (0.28, 0.47, 0.32) (4 valleys) and at a point near k = (0.56, 0, −0.4) (2 valleys). Here k is in the reciprocal axes of the conventional cell. Valleys with a barrier of under 15 meV between them count as one.", "The undoped values hang on the gap, and the coefficient above all on the assumption that electrons and holes have the same relaxation time. At 900 K they hold only for a perfect crystal, since a real one's defects can outnumber so few carriers. At 900 K the coefficient can be tens of μV/K off, since the sums count no state over 18 kT from the Fermi level. At 300 and 600 K the gap is too wide for the sums to give them.", "The remaining notes are on the crystal's structure and ground state.", "Another structure of this formula, one built by analogy with a form of Ca₂Pt₃O₈, in space group R-3m, lies 8 meV per atom below the crystal."]}, "run_times": {"this_property": ["r²SCAN+SOC single point with band energies, 2 runs (13 atoms, 72 k-points): 13 s (bands at 89 k-points) and 51 s (bands at 227 k-points) on 16 vCPUs.", "BoltzTraP2, band interpolation and Boltzmann transport (13 atoms, 11 bands, 280 irreducible k-points): 5 s on 4 vCPUs (Intel Xeon).", "BoltzTraP2, band interpolation and search for valleys (13 atoms, 11 bands, 280 irreducible k-points): 2 s on 4 vCPUs (Intel Xeon).", "Together these used 18 vCPU-minutes."]}}